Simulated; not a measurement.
{"formula": "WAl5", "space_group": "R-3c", "property": "electric field gradients and quadrupole couplings", "method": {"name": "r²SCAN", "program": "dft", "known_error": "In our tests on 74 crystals, 83 quadrupole couplings of various elements lay typically 10% from the measured ones, and within 25% four times in five, though small ones can be far off."}, "notes": ["The gradients are for atoms at rest. Vzz is the tensor's principal value of largest size. A coupling is the size of eQVzz/h, for the isotope's tabulated quadrupole moment Q (Stone, IAEA, INDC(NDS)-0833, 2021). A site's number counts its element's sites in the structure's order.", "Spin–orbit coupling is left out, which can move the gradients at and beside W. In our tests it moved some heavy elements' by next to nothing, and Bi's in Bi₂Se₃ by over half.", "We haven't compared a gradient at W with measurement, so the known error doesn't cover it."], "caution": "Some of these results are doubtful; see the notes after them.", "structure": {"cell": {"a": 4.895, "c": 26.243}, "sites": [["W", "6b", 0, 0, 0], ["Al", "12c", 0, 0, 0.1688], ["Al", "18e", 0.3427, 0, 0.25]], "relaxed_in": "r²SCAN", "starting_structure": "a calculated one from the Alexandria database"}, "values": {"sites": {"W": {"Vzz_1e21_V_per_m2": 12.0, "asymmetry": 0.0}, "Al1": {"Vzz_1e21_V_per_m2": 1.56, "asymmetry": 0.0, "Vzz_axis": "along c", "isotope": "27Al", "quadrupole_coupling_size_MHz": 5.54, "highest_NQR_line_MHz": 1.66}, "Al2": {"Vzz_1e21_V_per_m2": -3.39, "asymmetry": 0.4, "Vzz_axis": "at 17° to its shortest bond (to W)", "isotope": "27Al", "quadrupole_coupling_size_MHz": 12.0, "highest_NQR_line_MHz": 3.5}}}, "ground_state": {"method": "r²SCAN", "program": "dft", "energy_above_hull_meV_per_atom": 13, "magnetic_order": "none"}, "notes_on_the_results": {"notes": ["By Löwdin's projections, Al1's p orbital along the axis of Vzz holds 0.65 electrons, and the two across it 0.76 each on average; Al2's p orbital along the axis of Vzz holds 0.82 electrons, and the two across it 0.65 each on average. These counts move charge from anions to cations, so they compare only between sites with like neighbours, and to about 0.03 electron. In our tests an imbalance of under 0.2 electron followed the gradient poorly.", "At W, a coarser mesh of k-points may change the gradient by up to a quarter, or by 0.04 × 10²¹ V/m² where it is small.", "The remaining notes are on the crystal's structure and ground state.", "The crystal lies 13 meV per atom above another structure of this formula, one from the Materials Project in space group P6_322."]}, "run_times": {"this_property": ["r²SCAN single point with electric field gradients (12 atoms, 1,323 k-points): 8 s on 16 vCPUs (Intel Xeon).", "r²SCAN single point with electric field gradients (12 atoms, 500 k-points): 12 s on 4 vCPUs (Intel Xeon).", "r²SCAN single point (12 atoms, 500 k-points): 17 s on 4 vCPUs (Intel Xeon).", "Together these used 4.1 vCPU-minutes."]}}